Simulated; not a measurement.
{"series": "Ions by the loss of F from SiF2ClX, in the gas", "what_changes": "the ligand X", "about": "These values are gathered from the members' own records, and the series may have further members that aren't given here. A pair of members is compared in the methods that have both. The methods disagree on it if two put it in opposite orders, each by more than any stated margin, and it's otherwise too close to tell if one is within that margin. Signs are counted likewise. A percentage is null where the mean size is within the margin. Agreement between methods doesn't show that they're right.", "quantities": [{"quantity": "the threshold at 0 K of dissociative attachment, with the electron on what is lost, in eV", "methods_and_checks": ["A threshold is the least energy that an electron has to bring for the parts at rest, with no barrier or resonance calculated, and a negative one means that the step gives out energy. Single points in PySCF, in a triple-zeta basis with diffuse functions (quadruple zeta for CCSD(T)), on ωB97X-D3(BJ) structures, with a shared spin–orbit shift and, unless the value is vertical, zero-point energy. A member may never have been made. Each ion has the lowest form that any start reached. Other isomers weren't searched for, and may lie lower. Thresholds of attachment aren't checked against measurements."], "members": [{"member": "e⁻ + SiHF2Cl → SiHFCl + F⁻ (X = H)", "ωB97M-V": 3.5, "PBE0-D3(BJ)": 3.33, "r²SCAN-D4": 3.37, "B2GP-PLYP-D3(BJ)": 3.42, "CCSD(T)": 3.55}, {"member": "e⁻ + SiF2ClBr → SiFClBr + F⁻ (X = Br)", "ωB97M-V": 3.37, "PBE0-D3(BJ)": 3.19, "r²SCAN-D4": 3.23, "B2GP-PLYP-D3(BJ)": 3.26, "CCSD(T)": 3.41}, {"member": "e⁻ + SiF2ClI → SiFClI + F⁻ (X = I)", "ωB97M-V": 3.28, "PBE0-D3(BJ)": 3.1, "r²SCAN-D4": 3.14, "B2GP-PLYP-D3(BJ)": 3.17, "CCSD(T)": 3.32}], "agreement": {"margin": 0.05, "all methods": {"on_each_member's_sign": {"agree": 3, "disagree": 0}, "on_each_pair's_order": {"agree": 3, "disagree": 0}}, "PBE0-D3(BJ) against ωB97M-V": {"on_each_member's_sign": {"agree": 3, "disagree": 0}, "on_each_pair's_order": {"agree": 3, "disagree": 0}, "mean_difference": -0.177, "mean_absolute_difference_as_percent_of_the_mean_size": 5.2, "mean_absolute_difference_in_changes_between_members_as_percent_of_their_mean_size": 4.5}, "r²SCAN-D4 against ωB97M-V": {"on_each_member's_sign": {"agree": 3, "disagree": 0}, "on_each_pair's_order": {"agree": 3, "disagree": 0}, "mean_difference": -0.137, "mean_absolute_difference_as_percent_of_the_mean_size": 4.0, "mean_absolute_difference_in_changes_between_members_as_percent_of_their_mean_size": 4.5}, "B2GP-PLYP-D3(BJ) against ωB97M-V": {"on_each_member's_sign": {"agree": 3, "disagree": 0}, "on_each_pair's_order": {"agree": 3, "disagree": 0}, "mean_difference": -0.1, "mean_absolute_difference_as_percent_of_the_mean_size": 3.0, "mean_absolute_difference_in_changes_between_members_as_percent_of_their_mean_size": 13.6}, "CCSD(T) against ωB97M-V": {"on_each_member's_sign": {"agree": 3, "disagree": 0}, "on_each_pair's_order": {"agree": 3, "disagree": 0}, "mean_difference": 0.0433, "mean_absolute_difference_as_percent_of_the_mean_size": 1.3, "mean_absolute_difference_in_changes_between_members_as_percent_of_their_mean_size": 4.5}}}, {"quantity": "the threshold at 0 K of dissociative ionisation, in eV", "methods_and_checks": ["A threshold is the least energy that an electron has to bring for the parts at rest, with no barrier or resonance calculated, and a negative one means that the step gives out energy. Single points in PySCF, in a triple-zeta basis with diffuse functions (quadruple zeta for CCSD(T)), on ωB97X-D3(BJ) structures, with a shared spin–orbit shift and, unless the value is vertical, zero-point energy. A member may never have been made. Each ion has the lowest form that any start reached. Other isomers weren't searched for, and may lie lower. The check that follows covers only the members that are marked as within it. On 16 measured thresholds of dissociative ionisation (of halomethanes, three hydrides and three carbonyls), ωB97M-V is off by a mean of 0.25 eV (2.1%), which passes the limit of 3% that was set beforehand, as do its trends."], "members": [{"member": "e⁻ + SiHF2Cl → SiHFCl⁺ + F + 2 e⁻ (X = H)", "ωB97M-V": 14.76, "PBE0-D3(BJ)": 14.7, "r²SCAN-D4": 14.84, "B2GP-PLYP-D3(BJ)": 14.77, "CCSD(T)": 14.89}, {"member": "e⁻ + SiF2ClBr → SiFClBr⁺ + F + 2 e⁻ (X = Br)", "ωB97M-V": 14.64, "PBE0-D3(BJ)": 14.53, "r²SCAN-D4": 14.67, "B2GP-PLYP-D3(BJ)": 14.62, "CCSD(T)": 14.75}, {"member": "e⁻ + SiF2ClI → SiFClI⁺ + F + 2 e⁻ (X = I)", "ωB97M-V": 14.37, "PBE0-D3(BJ)": 14.24, "r²SCAN-D4": 14.37, "B2GP-PLYP-D3(BJ)": 14.31, "CCSD(T)": 14.44}], "agreement": {"margin": 0.05, "all methods": {"on_each_member's_sign": {"agree": 3, "disagree": 0}, "on_each_pair's_order": {"agree": 3, "disagree": 0}}, "PBE0-D3(BJ) against ωB97M-V": {"on_each_member's_sign": {"agree": 3, "disagree": 0}, "on_each_pair's_order": {"agree": 3, "disagree": 0}, "mean_difference": -0.1, "mean_absolute_difference_as_percent_of_the_mean_size": 0.7, "mean_absolute_difference_in_changes_between_members_as_percent_of_their_mean_size": 17.9}, "r²SCAN-D4 against ωB97M-V": {"on_each_member's_sign": {"agree": 3, "disagree": 0}, "on_each_pair's_order": {"agree": 3, "disagree": 0}, "mean_difference": 0.0367, "mean_absolute_difference_as_percent_of_the_mean_size": 0.3, "mean_absolute_difference_in_changes_between_members_as_percent_of_their_mean_size": 20.5}, "B2GP-PLYP-D3(BJ) against ωB97M-V": {"on_each_member's_sign": {"agree": 3, "disagree": 0}, "on_each_pair's_order": {"agree": 3, "disagree": 0}, "mean_difference": -0.0233, "mean_absolute_difference_as_percent_of_the_mean_size": 0.2, "mean_absolute_difference_in_changes_between_members_as_percent_of_their_mean_size": 17.9}, "CCSD(T) against ωB97M-V": {"on_each_member's_sign": {"agree": 3, "disagree": 0}, "on_each_pair's_order": {"agree": 3, "disagree": 0}, "mean_difference": 0.103, "mean_absolute_difference_as_percent_of_the_mean_size": 0.7, "mean_absolute_difference_in_changes_between_members_as_percent_of_their_mean_size": 15.4}}}, {"quantity": "the threshold at 0 K of dissociative attachment, with the electron on what remains, in eV", "methods_and_checks": ["A threshold is the least energy that an electron has to bring for the parts at rest, with no barrier or resonance calculated, and a negative one means that the step gives out energy. Single points in PySCF, in a triple-zeta basis with diffuse functions (quadruple zeta for CCSD(T)), on ωB97X-D3(BJ) structures, with a shared spin–orbit shift and, unless the value is vertical, zero-point energy. A member may never have been made. Each ion has the lowest form that any start reached. Other isomers weren't searched for, and may lie lower. Thresholds of attachment aren't checked against measurements."], "members": [{"member": "e⁻ + SiHF2Cl → SiHFCl⁻ + F (X = H)", "ωB97M-V": 4.68, "PBE0-D3(BJ)": 4.6, "r²SCAN-D4": 4.8, "B2GP-PLYP-D3(BJ)": 4.81, "CCSD(T)": 4.83}, {"member": "e⁻ + SiF2ClBr → SiFClBr⁻ + F (X = Br)", "ωB97M-V": 3.7, "PBE0-D3(BJ)": 3.64, "r²SCAN-D4": 3.85, "B2GP-PLYP-D3(BJ)": 3.8, "CCSD(T)": 3.86}, {"member": "e⁻ + SiF2ClI → SiFClI⁻ + F (X = I)", "ωB97M-V": 3.52, "PBE0-D3(BJ)": 3.46, "r²SCAN-D4": 3.66, "B2GP-PLYP-D3(BJ)": 3.62, "CCSD(T)": 3.68}], "agreement": {"margin": 0.05, "all methods": {"on_each_member's_sign": {"agree": 3, "disagree": 0}, "on_each_pair's_order": {"agree": 3, "disagree": 0}}, "PBE0-D3(BJ) against ωB97M-V": {"on_each_member's_sign": {"agree": 3, "disagree": 0}, "on_each_pair's_order": {"agree": 3, "disagree": 0}, "mean_difference": -0.0667, "mean_absolute_difference_as_percent_of_the_mean_size": 1.7, "mean_absolute_difference_in_changes_between_members_as_percent_of_their_mean_size": 1.7}, "r²SCAN-D4 against ωB97M-V": {"on_each_member's_sign": {"agree": 3, "disagree": 0}, "on_each_pair's_order": {"agree": 3, "disagree": 0}, "mean_difference": 0.137, "mean_absolute_difference_as_percent_of_the_mean_size": 3.4, "mean_absolute_difference_in_changes_between_members_as_percent_of_their_mean_size": 2.6}, "B2GP-PLYP-D3(BJ) against ωB97M-V": {"on_each_member's_sign": {"agree": 3, "disagree": 0}, "on_each_pair's_order": {"agree": 3, "disagree": 0}, "mean_difference": 0.11, "mean_absolute_difference_as_percent_of_the_mean_size": 2.8, "mean_absolute_difference_in_changes_between_members_as_percent_of_their_mean_size": 2.6}, "CCSD(T) against ωB97M-V": {"on_each_member's_sign": {"agree": 3, "disagree": 0}, "on_each_pair's_order": {"agree": 3, "disagree": 0}, "mean_difference": 0.157, "mean_absolute_difference_as_percent_of_the_mean_size": 3.9, "mean_absolute_difference_in_changes_between_members_as_percent_of_their_mean_size": 0.9}}}]}